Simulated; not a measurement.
{"formula": "CsGaSnS4", "space_group": "P2_1/m", "property": "band gap", "method": {"name": "HSE06, without phonons or spin–orbit coupling, but for the values that name the coupling", "program": "dft", "known_error": "In our tests on 150 semiconductors to which it gave 1 to 4 eV, HSE06 missed the measured gap by 0.3 eV on average, and was up to about 1 eV too narrow in ionic ones."}, "notes": ["The change that spin–orbit coupling makes to the gap is from HSE06 made self-consistent with it.", "Coordinates of k are in the reciprocal axes of the conventional cell."], "values": {"band_gap_eV": 2.92, "gap_type": "direct", "valence_top_at": "Γ", "conduction_bottom_at": "Γ", "least_direct_gap_eV": 2.92, "band_gap_with_spin_orbit_eV": 2.92, "least_direct_gap_with_spin_orbit_eV": 2.92}, "measured": ["Measured on CsGaSnS4 (β, cubic, Pa-3): band gap 3.0 eV.", "Measured on CsGaSnS4 (β, cubic, Pa-3): band gap 2.92 eV.", "Measured on CsGaSnS4 (β, cubic, Pa-3): band gap 2.75 eV.", "Measured on CsGaSnS4 (α, orthorhombic): band gap 3.02 eV."], "structure": {"cell": {"a": 6.171, "b": 7.354, "c": 9.329, "beta": 106.49}, "sites": [["Cs", "2e", 0.2299, 0.25, 0.4031], ["Ga", "2e", 0.6624, 0.25, 0.8163], ["Sn", "2e", 0.1723, 0.25, 0.8302], ["S", "2e", 0.8276, 0.25, 0.6233], ["S", "2e", 0.9773, 0.25, 1.0177], ["S", "4f", 0.4173, 0.0103, 0.7939]], "relaxed_in": "r²SCAN+rVV10", "starting_structure": "a calculated one from the Alexandria database"}, "ground_state": {"method": "r²SCAN+rVV10", "program": "dft", "energy_above_hull_meV_per_atom": 71, "band_gap_eV": 2.22, "band_gap_with_spin_orbit_eV": 2.23, "magnetic_order": "none"}, "notes_on_the_results": {"notes": ["The valence bands are as high at the zone-boundary point k = (0, 0, 0.5), to within 0.01 eV."]}, "run_times": {"this_property": ["HSE06 single point with band energies, 2 runs (14 atoms): 13 s (12 k-points, bands at 2 k-points) and 20 s (24 k-points, bands at 5 k-points) on 16 vCPUs (Intel Xeon).", "HSE06+SOC single point with band energies (14 atoms, 12 k-points, bands at 2 k-points): 2.3 min on 16 vCPUs (Intel Xeon).", "Together these used 46 vCPU-minutes."]}}